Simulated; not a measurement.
{"formula": "LiAlGe", "space_group": "F-43m", "property": "Seebeck coefficient against doping and temperature", "of": {"carriers": "holes"}, "method": {"name": "Boltzmann equation at a constant relaxation time, on HSE06's bands with spin–orbit coupling, as our own script fitted them to its levels and r²SCAN's", "program": "The DFT code and BoltzTraP2 26.3.1", "known_error": "In our tests on 16 doped crystals with gaps under 1 eV in r²SCAN, it missed 66 measured coefficients by 20 μV/K in the median, and nine in ten by under 70."}, "notes": ["BoltzTraP2 interpolated the bands from 202 k-points that symmetry leaves distinct, and misses further points near the edges by about 1 meV.", "Each mass is that of one parabolic band with as many holes and the same conductivity or Seebeck coefficient. Those are of the holes alone, and count the undoped crystal's own among them.", "While one sign of carrier conducts, the coefficient depends on how the relaxation time changes with energy, and not on its length. The second set of values has scattering in proportion to the density of states, which in doped crystals missed measurements by more, nearly always falling short, and sometimes had the wrong sign.", "Doping only moves the Fermi level in the static crystal's bands, which is crude at 10²¹ per cm³. Phonon drag and polarons are left out, and whether the crystal can be so doped or so heated isn't calculated."], "caution": "Some of these results are doubtful; see the notes after them.", "structure": {"cell": {"a": 5.968}, "sites": [["Li", "4a", 0, 0, 0], ["Al", "4b", 0.5, 0.5, 0.5], ["Ge", "4c", 0.25, 0.25, 0.25]], "relaxed_in": "r²SCAN", "starting_structure": "a measured one from the Crystallography Open Database"}, "values": {"net_doping_per_cm3": [1e+18, 1e+19, 1e+20, 1e+21], "seebeck_coefficient_microvolt_per_K": {"300 K": [420, 236, 102, 29], "600 K": [185, 336, 175, 57], "900 K": [39, 211, 224, 83]}, "seebeck_coefficient_with_scattering_by_density_of_states_microvolt_per_K": {"300 K": [333, 155, 53, 14], "600 K": [121, 247, 108, 30], "900 K": [-26, 119, 151, 47]}, "conductivity_over_relaxation_time_1e18_per_ohm_m_s": {"300 K": [0.11, 1.1, 10, 88], "600 K": [0.25, 1.0, 9.9, 88], "900 K": [1.3, 1.7, 9.7, 86]}, "undoped_seebeck_coefficient_microvolt_per_K": {"300 K": -13, "600 K": 4, "900 K": 14}, "undoped_seebeck_coefficient_with_scattering_by_density_of_states_microvolt_per_K": {"300 K": 67, "600 K": -31, "900 K": -45}, "undoped_conductivity_over_relaxation_time_1e18_per_ohm_m_s": {"300 K": 0.0025, "600 K": 0.23, "900 K": 1.3}, "undoped_carriers_of_each_sign_per_cm3": {"300 K": 1.1e+16, "600 K": 1.1e+18, "900 K": 6.8e+18}, "fermi_level_below_the_valence_band_top_eV": {"300 K": [-0.05, 0.01, 0.12, 0.42], "600 K": [-0.15, -0.05, 0.1, 0.42], "900 K": [-0.17, -0.12, 0.06, 0.4]}, "conductivity_mass_in_electron_masses": {"300 K": [0.26, 0.27, 0.28, 0.32], "600 K": [0.28, 0.28, 0.29, 0.32], "900 K": [0.29, 0.29, 0.29, 0.33]}, "seebeck_mass_in_electron_masses": {"300 K": [0.57, 0.6, 0.79, 0.95], "600 K": [0.74, 0.75, 0.83, 0.96], "900 K": [0.83, 0.83, 0.87, 0.97]}, "highest_power_factor_over_relaxation_time_1e10_W_per_m_K2_s": {"300 K": 11, "600 K": 35, "900 K": 65}, "doping_at_that_power_factor_per_cm3": {"300 K": 1e+20, "600 K": 3e+20, "900 K": 5e+20}, "seebeck_coefficient_at_that_power_factor_microvolt_per_K": {"300 K": 85, "600 K": 111, "900 K": 123}, "with_a_coefficient_of_at_least_100_microvolt_per_K": {"highest_power_factor_over_relaxation_time_1e10_W_per_m_K2_s": {"300 K": 10}, "doping_at_that_power_factor_per_cm3": {"300 K": 1e+20}, "seebeck_coefficient_at_that_power_factor_microvolt_per_K": {"300 K": 100}}, "gap_of_these_bands_eV": 0.35}, "ground_state": {"method": "r²SCAN", "program": "dft", "energy_above_hull_meV_per_atom": 0, "magnetic_order": "none"}, "notes_on_the_results": {"notes": ["The bands are r²SCAN's, corrected by a fit to HSE06's own levels at 58 k-points. Near the edges the fit misses a point that is left out of it by about 1 meV, on average.", "The bands have a gap of 0.35 eV, against a gap of 0.23 eV in r²SCAN with spin–orbit coupling.", "Within 0.3 eV of their top, the valence bands have maxima at Γ (one valley, shared by 2 bands) and at Γ (one valley, 0.23 eV lower).", "The undoped crystal's own electrons and holes change the coefficient by 10 μV/K or more up to 10¹⁹ per cm³ at 600 K and up to 10¹⁹ at 900 K, and the second set's often at heavier doping and lower temperature too. Those values hang on the gap, and on giving electrons and holes the same relaxation time.", "The undoped values hang on the gap, and the coefficient above all on the assumption that electrons and holes have the same relaxation time. At 300, 600 and 900 K the two sets disagree even in its sign, so the bands alone don't settle it. At 300 K they hold only for a perfect crystal, since a real one's defects can outnumber so few carriers.", "The highest power factor is sought among the dopings of 10¹⁷ to 10²¹ per cm³ that give the coefficient the carriers' own sign, and leave the Fermi level within 0.5 eV of the gap. At 300 K its coefficient is under 100 μV/K in size, so the carriers' own conduction of heat would leave a poor thermoelectric.", "The remaining notes are on the crystal's structure and ground state.", "Learned potentials relaxed some other structures of this formula and put them higher, and DFT didn't calculate them, so one may still be lower.", "In r²SCAN, a gap as narrow as this crystal's is often half the real one, or less."]}, "run_times": {"this_property": ["r²SCAN+SOC single point with band energies, 5 runs (3 atoms, 7×7×7 k-mesh): from 7 s (bands at 10 k-points) to 11 s (bands at 41 k-points) on 4 vCPUs (AMD EPYC), summing to 48 s.", "Gaussian-process model of a hybrid's correction to the bands, 3 runs: 1 to 2 s each on 4 vCPUs (AMD EPYC), summing to 5 s.", "HSE06+SOC single point with band energies, 2 runs (3 atoms, 5×5×5 k-mesh, light settings): 16 s (bands at 20 k-points) and 21 s (bands at 28 k-points) on 16 vCPUs (AMD EPYC).", "BoltzTraP2, band interpolation and Boltzmann transport (3 atoms, 10 bands, 202 irreducible k-points): 19 s on 4 vCPUs (AMD EPYC).", "BoltzTraP2, band interpolation and search for valleys (3 atoms, 10 bands, 202 irreducible k-points): 25 s on 4 vCPUs (AMD EPYC).", "Together these used 16 vCPU-minutes."]}}